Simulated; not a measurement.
{"formula": "Yb2V2O7", "space_group": "Fd-3m", "property": "a calculation that gave no result", "of": {"calculation": "the phonons' Boltzmann equation", "settings": {"functional": "r2SCAN+U", "temperature": 300, "grain": 100}}, "method": {"name": "the phonons' Boltzmann equation, for the crystal as relaxed in r²SCAN+U (U = 1 eV on V)", "program": "dft"}, "notes": ["The remaining notes are on the crystal's structure and ground state.", "A real form can lie above another if it is made at high pressure or temperature. DFT can also misrank two forms, as r²SCAN puts rutile above anatase, and hcp Co above bcc.", "r²SCAN binds trivalent Yb too weakly, by about 0.6 eV for each Yb atom beyond its usual error, and divalent YbCl₂ by 0.4, in our tests against measurement. It also puts Yb's filled 4f levels too high, which narrows the gap of a compound of divalent Yb or closes it.", "r²SCAN+U can choose the wrong magnetic order, or give one to a crystal that really has none."], "caution": "The crystal's structure or ground state is in some doubt; see the notes after the results.", "structure": {"origin_choice": 2, "cell": {"a": 9.922}, "sites": [["Yb", "16c", 0, 0, 0], ["V", "16d", 0.5, 0.5, 0.5], ["O", "8a", 0.125, 0.125, 0.125], ["O", "48f", 0.419, 0.125, 0.125]], "relaxed_in": "r²SCAN+U (U = 1 eV on V)", "starting_structure": "a calculated one from the Materials Project"}, "ground_state": {"method": "r²SCAN+U", "program": "dft", "energy_above_hull_meV_per_atom": 23, "magnetic_order": "ferrimagnetic", "kind_of_order_is_decided_in_this_method": false}, "notes_on_the_results": {"notes": ["The conductivity isn't settled, since in 2 of the first 2 pairs of displaced supercells the electrons settled with other magnetic moments than the crystal's at rest. The supercells have other k-points and another smearing than the ground state, which can change a metal's moments too.", "The remaining notes are on the crystal's structure and ground state.", "Another structure of this formula, one built by analogy with a form of Ca₂V₂O₇, in space group P-1, lies 12 meV per atom below the crystal.", "The magnetic order is undecided, since the lowest states are too close to rank with confidence.", "The crystal comes out as a metal with its U, which suits insulators: a U favours moments, and an order of charges or orbitals that would open a gap can be missed.", "Spin–orbit coupling takes the ground state's density of states at the Fermi level from 0.55 to 0.90 per eV per atom. So large a change may come from a sharp peak, and is then unreliable."]}, "run_times": {"this_calculation": ["Drawing of randomly displaced supercells: 1 s on 4 vCPUs (AMD EPYC).", "r²SCAN+U single point, with its SCF unconverged, 4 runs (spin-polarised): from 43 min (66 atoms, 32 k-points) to 3.0 h (110 atoms, 16 k-points) on 16 vCPUs (AMD EPYC), summing to 6.9 h.", "r²SCAN+U single point, 4 runs (spin-polarised): from 72 min (66 atoms, 32 k-points) to 6.9 h (110 atoms, 16 k-points) on 32 vCPUs (Intel Xeon), summing to 14 h.", "Together these used 545 vCPU-hours."]}}